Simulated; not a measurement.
{"formula": "Hf7ZrO16", "space_group": "P1", "property": "surface energy and band edges", "of": {"face": "(0 1 0)", "terminations": ["half a plane of O, with 2 O at 0.81 Å, O at 1.18 Å, Hf at 1.60 Å and Zr at 1.70 Å beneath it as cut", "half a plane of O, with O at 0.29 Å, O at 0.40 Å, O at 0.53 Å, HfO at 1.06 Å, Hf at 1.16 Å and Hf at 1.25 Å beneath it as cut"]}, "method": {"name": "r²SCAN on a slab", "program": "dft"}, "notes": ["The cut leaves half of one plane on each side, and a face that ends in a whole plane can have very different values.", "The cut breaks 14.3 Hf–O (2.03 to 2.25 Å) and 2.2 Zr–O (2.15 Å) bonds per nm², for the two new faces together.", "The slab's two sides differ, so its energy and stress are their means, and any pair of numbers is in the order of the terminations.", "The slab is bare and stoichiometric. A learned potential (PET-OMat) chose its cut.", "The values leave out spin–orbit coupling.", "The remaining notes are on the crystal's structure and ground state.", "The gap in r²SCAN is typically 20 to 30% too narrow, by our tests."], "caution": "Some of these results are doubtful; see the notes after them.", "values": {"mean_surface_energy_J_per_m2": null, "ionisation_energy_eV": null, "electron_affinity_eV": null}, "structure": {"cell": {"a": 7.137, "b": 7.146, "c": 7.276, "alpha": 119.25, "beta": 119.16, "gamma": 90.33}, "sites": [["Hf", "1a", 0, 0, 0], ["Hf", "1a", 0.0167, 0.0165, 0.4999], ["Hf", "1a", 0.0326, 0.5323, 0.5653], ["Hf", "1a", 0.0493, 0.5493, 0.065], ["Hf", "1a", 0.4997, 0.4991, 0.0001], ["Hf", "1a", 0.5324, 0.0313, 0.5646], ["Hf", "1a", 0.5497, 0.0486, 0.0646], ["Zr", "1a", 0.5174, 0.5161, 0.5013], ["O", "1a", 0.0004, 0.8604, 0.6645], ["O", "1a", 0.1216, 0.3709, 0.7642], ["O", "1a", 0.1782, 0.928, 0.3012], ["O", "1a", 0.1861, 0.5481, 0.398], ["O", "1a", 0.3207, 0.1787, 0.1639], ["O", "1a", 0.3693, 0.7268, 0.8975], ["O", "1a", 0.389, 0.1384, 0.8005], ["O", "1a", 0.4096, 0.6602, 0.2634], ["O", "1a", 0.5011, 0.359, 0.6654], ["O", "1a", 0.6224, 0.8726, 0.7653], ["O", "1a", 0.6784, 0.4272, 0.2992], ["O", "1a", 0.6877, 0.0481, 0.3991], ["O", "1a", 0.8202, 0.6811, 0.1643], ["O", "1a", 0.8688, 0.2279, 0.8988], ["O", "1a", 0.8918, 0.6402, 0.802], ["O", "1a", 0.9104, 0.1598, 0.2646]], "relaxed_in": "r²SCAN", "starting_structure": "an ordered model of a disordered alloy, made by putting other elements into a structure from the Materials Project or the Crystallography Open Database and relaxing it with the learned potential PET-OMat", "slab": {"atoms": 144, "thickness_A": 17.7, "surface_cell": {"a": 7.28, "b": 12.47, "gamma": 88.5}}}, "ground_state": {"method": "r²SCAN", "program": "dft", "energy_above_hull_meV_per_atom": 20, "magnetic_order": "none"}, "notes_on_the_results": {"notes": ["As cut, the slab has an electric field inside, from a polar cut or from charge that passes between its sides, and it wasn't relaxed. Another termination of this face needn't have one. Such a field tilts a slab's levels, and makes its energy depend on its thickness. So its figures are unreliable, and none is given as a value."], "on_the_method": {"known_error": "None applies, since it gives no value."}}, "run_times": {"this_property": ["The learned potential PET-OMat, first guess at the structure, which DFT may not use (24 atoms): 11 s on 4 vCPUs (Intel Xeon).", "The learned potential PET-OMat, screening and relaxations of candidate slabs, 6 runs (at most 128 atoms): from 76 s (1 face) to 4.9 min (13 faces) on 16 vCPUs, summing to 19 min.", "r²SCAN single point, 49 runs: from 21 s (96 atoms, 2 k-points, cell with vacuum) to 22 min (144 atoms, 40 k-points, cell with vacuum) on 16 vCPUs (AMD EPYC), summing to 3.9 h.", "r²SCAN single point, 8 runs: from 21 s to 46 s (both of those: 24 atoms, 45 k-points) on 4 vCPUs (AMD EPYC), summing to 4.4 min.", "r²SCAN relaxation in a fixed cell, 8 runs (cell with vacuum): from 30 s (48 atoms, 9 k-points, 5 steps) to 6.1 min (144 atoms, 6 k-points, 8 steps) on 16 vCPUs (AMD EPYC), summing to 16 min.", "r²SCAN single point with band energies, 4 runs (cell with vacuum): from 83 s (72 atoms, 9 k-points, bands at 20 k-points) to 6.4 min (144 atoms, 6 k-points, bands at 17 k-points) on 16 vCPUs (AMD EPYC), summing to 14 min.", "r²SCAN single point with band energies (24 atoms, 3×3×3 k-mesh, bands at 1 k-point): 26 s on 4 vCPUs (AMD EPYC).", "HSE06 single point with band energies (24 atoms, 3×3×3 k-mesh, bands at 3 k-points): 58 s on 16 vCPUs (AMD EPYC).", "HSE06 single point, 3 runs (cell with vacuum): from 12 min (48 atoms, 4 k-points) to 97 min (96 atoms, 2 k-points) on 16 vCPUs (AMD EPYC), summing to 2.0 h.", "HSE06 single point, unfinished (72 atoms, 4 k-points, cell with vacuum): 5.0 h on 16 vCPUs (AMD EPYC).", "Together these used 190 vCPU-hours.", "These runs were for 15 cuts of its faces together."]}}